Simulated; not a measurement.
{"formula": "HfMn2Si2", "space_group": "I4/mmm", "property": "Bader charges", "method": {"name": "r²SCAN, with Bader's analysis of the density", "program": "our DFT code", "known_error": "In our tests on over 100 crystals, our DFT code's and VASP's mean charges of an element differed by 0.01 e in the median, and by about 0.3 e at most, in perchlorates, where our DFT code's match a calculation with all the electrons."}, "notes": ["A Bader charge is not an oxidation state: in a salt it's usually smaller, and in an alloy it also counts how the atoms share the space.", "Our own script averages the atoms' charges, and gives any maximum of the density on a bond between two like atoms of a non-metal or metalloid to those atoms.", "Electrons between the atoms, as in an electride, count as an atom's unless the density has a maximum there.", "The values leave out spin–orbit coupling.", "The remaining notes are on the crystal's structure and ground state.", "r²SCAN can give a metal moments that are too large, or that the real one lacks, and can choose the wrong order."], "structure": {"cell": {"a": 3.701, "c": 10.368}, "sites": [["Hf", "2a", 0, 0, 0], ["Mn", "4d", 0, 0.5, 0.25], ["Si", "4e", 0, 0, 0.3888]], "relaxed_in": "r²SCAN", "starting_structure": "a calculated one from the Open Quantum Materials Database"}, "values": {"mean_charges_e": {"Hf": 1.67, "Mn": 0.13, "Si": -0.96}, "mean_basin_volumes_Å3": {"Hf": 13.9, "Mn": 12.0, "Si": 16.6}}, "ground_state": {"method": "r²SCAN", "program": "our DFT code", "energy_above_hull_meV_per_atom": 18, "magnetic_order": "ferromagnetic"}, "run_times": {"this_property": ["Our DFT code, r²SCAN single point with Bader charges (5 atoms, 1,568 k-points, spin-polarised): 38 s on 4 vCPUs (AMD EPYC)."]}}